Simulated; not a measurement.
{"film": "amorphous In–Ga–Zn oxide (In:Ga:Zn = 5:1:6)", "defect": "one H in an oxygen vacancy", "method": "Plane-wave PAW DFT in VASP 6.6.1, with the potentials In_d, Ga_d_GW, Zn, O and H, at 450 eV, in a periodic amorphous cell of about 72 metal atoms, made self-consistent at the one k-point (¼, ¼, ¼). Each run begins with a rough one in PBEsol, which in a charged cell gives a BRMIX warning, as it starts from neutral atoms. Every run is a single point at a structure that r²SCAN relaxed in our DFT code, in a cell that a learned potential had quenched. A defect's structure is a minimum from a search about one site. It needn't be the lowest there, nor its charge the stable one. The cell has one defect for about 100 O, and a uniform background cancels any charge. Its O are matched to the perfect film's by the least movement, which also names any vacant site, and a distance from the defect is from the nearest of that site and its H. r²SCAN and LAK are meta-GGAs, and HSE06 is a screened hybrid. A hyperfine coupling, as ESR or ENDOR sees it, is between the cell's one unpaired electron and a nucleus, with the atoms at rest, scalar relativity and no spin–orbit coupling. It has an isotropic (Fermi contact) part and a dipolar one, and its principal values include both. The core's polarisation is included for O, and left out for the metals. The nuclear g-factors are 5.586 for ¹H, −0.758 for ¹⁷O, 1.231 for ¹¹⁵In, 1.344 for ⁶⁹Ga and 0.350 for ⁶⁷Zn, from PySCF's table. An atom's spin is that within its own sphere, so the atoms' spins add up to less than one, and H's small sphere holds only about 37% of a neutral H atom's. The spread is the share of the atoms over which the spin lies, by the participation ratio of their spins' sizes. The pattern's standard deviation is that in field of all the ESR lines together, resolved splittings included, from the couplings of all the cell's In, Ga and H, taken as those isotopes, over all directions, at a g of 2 and in a much greater field. It isn't one line's width, and where one nucleus gives most of it, ESR may see separate lines. In, Ga and Zn count as bonded to O within 2.65, 2.35 and 2.5 Å, and to H within 2.45, 2.2 and 2.25, and H to O within 1.3.", "film's_making": "The film is modelled by 7 cubic, periodic and stoichiometric cells of 162 atoms, with no surface and no hydrogen of their own. A learned potential cooled each from a melt, at 10 K/ps from 1,900 to 700 K, at no pressure. 1 more of this film's cells was dropped for beginning to crystallise. r²SCAN relaxed the cells to zero pressure, though a cube keeps a shear stress of about 1 GPa, and aged them: it put a vacancy (neutral, and +2) or a proton at each O, or a hydride beside each metal atom, relaxed, undid that and relaxed again, and kept any form that was over 0.04 eV lower with no O–O or metal–metal bond. A wider search can still find lower ones. A sputtered or ALD film isn't made so, and its structure may differ.", "known_errors": "Such a form is almost never the stable one, and many sites have none. Of about 2,100, 99% lay over the mean of the two neighbouring charges in HSE06, and a neutral H atom by 1.7 to 3.2 eV. In eight small radicals in r²SCAN, each element's largest principal values were on average within 3% of those of PySCF with all electrons. In another, whose spin lies in a p orbital of O, r²SCAN's isotropic part there was 50% too large, and HSE06's 4%. At a Zn with spin in its d shell, the core's term that is left out can exceed the isotropic coupling. In six defects' cells in r²SCAN, four k-points moved the largest isotropic coupling by at most 3%, though in three the gap closed, so a larger cell, which wasn't tried, might not hold the electron so. LAK's and HSE06's values are at r²SCAN's structure, and would differ at their own. No second code has repeated a film.", "lab_check": "Against the largest principal values at ten nuclei, of interstitial Zn in ZnSe, H in CaF₂, muonium in MgO and the radicals ZnH, GaO and InO, HSE06's median miss was 5%, with eight within 30%, which passes our bars of 15% and three quarters. r²SCAN's was 5%, and LAK's 6%. But the only Ga and In among them, in GaO and InO, were 46 and 68% too small in HSE06, 30 and 44% in r²SCAN, and 10 and 12% in LAK. We found no measured coupling of a vacancy, or in a film.", "series": "Hyperfine couplings: single H atoms in oxygen vacancies in amorphous In–Ga–Zn oxide (In:Ga:Zn = 5:1:6)", "cell": {"name": "cell 7, site 101", "atoms_with_no_defect": "In30 Ga6 Zn36 O90", "side_Å": 12.73, "film's_density_g/cm³": 6.14}, "charge": "0", "hydrogen_is": "H on metal", "metals_about_the_vacant_site_in_the_perfect_film": "In2Zn2", "atoms_within_4_Å_of_the_defect_or_described_below,_by_their_numbers_in_this_cell,_xyz_in_Å": "the vacant site: -1.38 -0.07 0.54; H 161: 0.00 0.00 0.00; Zn 49: 1.49 -0.42 0.36; In 27: -2.91 -0.49 1.27; In 19: -1.28 -0.51 -1.46; Zn 45: -0.64 2.21 -0.31; O 152: -0.40 1.28 -2.04; O 141: -0.69 -0.90 2.99; Zn 71: -0.77 -2.53 1.42; O 91: -1.10 -2.50 -0.64; O 92: 1.72 0.56 2.08; O 153: 1.20 -2.21 1.25; O 103: -0.55 2.48 1.67; O 149: -2.75 -2.59 1.40; O 126: -2.50 2.78 -0.28; O 140: -3.78 -1.63 -1.07; In 16: -0.06 1.22 3.29; O 72: -3.09 0.63 -2.22; O 151: -4.69 0.49 0.71; Zn 53: -3.96 1.62 -0.80; O 121: 3.33 -0.61 -0.21; Zn 40: 1.18 2.26 -2.25; O 76: -3.57 -0.29 3.19; O 84: 1.37 -2.45 -2.06; O 132: 0.90 3.53 -0.56; Zn 43: -2.95 -3.27 -0.42; In 12: 1.51 -1.31 3.17; Zn 44: -2.29 3.50 1.60; Ga 35: 0.04 -3.58 -1.64; O 97: -1.46 -1.29 -3.43; In 15: -5.73 2.22 1.55", "about_this_form": ["In r²SCAN this form's highest filled level lies over the conduction edge or within 0.3 eV of it, so in a larger cell the band may take its electrons."], "electrons": "one more than O²⁻, OH⁻, H⁻ and H₂ need", "spin's_spread": {"r²SCAN": 0.043, "LAK": 0.039, "HSE06": 0.035}, "atom_with_the_most_spin_in_its_sphere": {"r²SCAN": "In 27", "LAK": "In 27", "HSE06": "In 27"}, "nuclei,_which_are_any_H_and_the_atoms_with_the_most_spin_or_contact_density": [{"nucleus": "¹H of atom 161", "neighbours_(and_how_many_O_each_metal_has)": "Zn at 1.58 Å (3 O), In at 2.00 Å (4 O); nearest O at 2.45 and 2.76 Å", "spin_in_s,_p_and_d": {"r²SCAN": "0.018 0.001 0.000", "LAK": "0.016 0.001 0.000", "HSE06": "0.017 0.001 0.000"}, "isotropic_coupling_MHz": {"r²SCAN": 69.8, "LAK": 63.0, "HSE06": 65.3}, "principal_values_MHz": {"r²SCAN": [65.7, 66.0, 77.8], "LAK": [58.6, 59.2, 71.1], "HSE06": [60.7, 61.1, 74.2]}}, {"nucleus": "¹¹⁵In of atom 27", "neighbours": "O at 2.04, 2.11 and 2.11 Å; nearest metal Zn at 2.97 Å", "from_the_defect_Å": 1.75, "in_the_perfect_film": "O at 2.03, 2.03, 2.04, 2.07 and 2.52 Å; nearest metal Zn at 2.92 Å", "moved_from_there_Å": 0.32, "spin_in_s,_p_and_d": {"r²SCAN": "0.137 0.096 0.001", "LAK": "0.148 0.107 -0.003", "HSE06": "0.161 0.097 0.003"}, "isotropic_coupling_MHz": {"r²SCAN": 4309, "LAK": 4528, "HSE06": 4558}, "principal_values_MHz": {"r²SCAN": [4213, 4214, 4499], "LAK": [4422, 4425, 4737], "HSE06": [4455, 4458, 4763]}}, {"nucleus": "¹⁷O of atom 151", "neighbours_(and_how_many_O_each_metal_has)": "Zn at 1.99 Å (4 O), Zn at 2.02 Å (4 O), In at 2.11 Å (3 O), In at 2.19 Å (6 O)", "from_the_defect_Å": 3.36, "in_the_perfect_film": "Zn at 2.01 Å (4 O), Zn at 2.03 Å (4 O), In at 2.04 Å (5 O), In at 2.18 Å (6 O)", "moved_from_there_Å": 0.1, "spin_in_s,_p_and_d": {"r²SCAN": "0.005 0.056 0.000", "LAK": "0.005 0.059 0.000", "HSE06": "0.005 0.058 0.000"}, "isotropic_coupling_MHz": {"r²SCAN": -41.2, "LAK": -42.7, "HSE06": -43.1}, "principal_values_MHz": {"r²SCAN": [-30.1, -30.3, -63.2], "LAK": [-31.8, -32.0, -64.3], "HSE06": [-31.4, -31.6, -66.2]}}, {"nucleus": "¹⁷O of atom 140", "neighbours_(and_how_many_O_each_metal_has)": "Zn at 1.94 Å (4 O), Zn at 1.96 Å (4 O), In at 2.10 Å (6 O)", "from_the_defect_Å": 3.28, "in_the_perfect_film": "Zn at 1.98 Å (4 O), Zn at 1.99 Å (4 O), In at 2.12 Å (6 O), In at 2.52 Å (5 O)", "moved_from_there_Å": 0.07, "spin_in_s,_p_and_d": {"r²SCAN": "0.004 0.043 0.000", "LAK": "0.004 0.042 0.000", "HSE06": "0.004 0.040 0.000"}, "isotropic_coupling_MHz": {"r²SCAN": -32.1, "LAK": -32.2, "HSE06": -32.0}, "principal_values_MHz": {"r²SCAN": [-23.6, -23.6, -49.0], "LAK": [-24.2, -24.3, -48.0], "HSE06": [-23.8, -23.9, -48.3]}}, {"nucleus": "¹¹⁵In of atom 19", "neighbours": "O at 2.08, 2.13, 2.17 and 2.27 Å; H at 2.00 Å; nearest metal Zn at 3.01 Å", "from_the_defect_Å": 2.0, "in_the_perfect_film": "O at 2.09, 2.10, 2.14, 2.14 and 2.26 Å; nearest metal Zn at 2.94 Å", "moved_from_there_Å": 0.14, "spin_in_s,_p_and_d": {"r²SCAN": "0.013 0.019 0.009", "LAK": "0.010 0.020 0.009", "HSE06": "0.015 0.021 0.009"}, "isotropic_coupling_MHz": {"r²SCAN": 389, "LAK": 301, "HSE06": 404}, "principal_values_MHz": {"r²SCAN": [363, 364, 441], "LAK": [272, 275, 356], "HSE06": [375, 376, 461]}}, {"nucleus": "⁶⁷Zn of atom 49", "neighbours": "O at 1.94, 1.99 and 2.02 Å; H at 1.58 Å; nearest metal In at 2.95 Å", "from_the_defect_Å": 1.58, "in_the_perfect_film": "O at 1.98, 1.99, 2.00 and 2.05 Å; nearest metal Zn at 2.98 Å", "moved_from_there_Å": 0.22, "spin_in_s,_p_and_d": {"r²SCAN": "0.015 0.015 0.003", "LAK": "0.016 0.016 0.002", "HSE06": "0.015 0.014 0.002"}, "isotropic_coupling_MHz": {"r²SCAN": 67.9, "LAK": 66.4, "HSE06": 65.6}, "principal_values_MHz": {"r²SCAN": [65.0, 65.2, 73.7], "LAK": [63.6, 63.7, 72.0], "HSE06": [62.8, 63.0, 71.0]}}, {"nucleus": "¹¹⁵In of atom 15", "neighbours": "O at 2.13, 2.14, 2.16, 2.19, 2.31 and 2.35 Å; nearest metal Zn at 3.00 Å", "from_the_defect_Å": 5.01, "in_the_perfect_film": "O at 2.13, 2.14, 2.16, 2.18, 2.31 and 2.36 Å; nearest metal Zn at 3.04 Å", "moved_from_there_Å": 0.04, "spin_in_s,_p_and_d": {"r²SCAN": "0.002 0.001 0.001", "LAK": "0.001 0.001 0.000", "HSE06": "0.002 0.001 0.001"}, "isotropic_coupling_MHz": {"r²SCAN": 49.6, "LAK": 34.7, "HSE06": 44.6}, "principal_values_MHz": {"r²SCAN": [48.0, 48.1, 52.7], "LAK": [33.1, 33.2, 37.7], "HSE06": [42.9, 42.9, 47.9]}}], "ESR_pattern's_standard_deviation_mT": {"whole": {"r²SCAN": 444.2, "LAK": 466.0, "HSE06": 469.9}, "without_the_nucleus_that_adds_most": {"r²SCAN": 41.1, "LAK": 31.7, "HSE06": 42.2}}, "run_times": ["r²SCAN single point with spin, and hyperfine couplings, in VASP (162 atoms): 1,271 s on 16 vCPUs (Intel Xeon).", "LAK single point with spin, and hyperfine couplings, in VASP (162 atoms): 1,633 s on 16 vCPUs (Intel Xeon).", "HSE06 single point with spin, and hyperfine couplings, in VASP (162 atoms): 2,951 s on 32 vCPUs (Intel Xeon)."]}